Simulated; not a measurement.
{"formula": "ZnGa2O4", "space_group": "Fd-3m", "property": "the optical frequencies, with the atoms that move in each", "method": {"name": "lattice dynamics at Γ, starting from the crystal as relaxed in r²SCAN+rVV10", "program": "our DFT code", "run_in": "r²SCAN+rVV10", "as_run": ["Our DFT code calculated the vibrations at Γ from displacements in r²SCAN+rVV10, for the relaxed crystal."], "in_general": "The harmonic frequencies at the zone centre of the primitive cell are calculated in the ground state's own method and magnetic order, for a metal or an insulator. They leave out the longitudinal shift, anharmonicity and the rest of the zone, so they can't show that a crystal is stable. Against 15 or more crystals' measurements, r²SCAN's and HSE06's highest frequency was typically 2 or 3% off, more if soft. Our DFT code gives the force constants, or VASP the forces on displaced atoms, from which our own scripts take them. The scripts impose the crystal's symmetry and the acoustic sum rule, and find the modes."}, "notes": ["Our DFT code calculated the vibrations at Γ from displacements in r²SCAN+rVV10, for the relaxed crystal."], "structure": {"origin_choice": 2, "cell": {"a": 8.307}, "sites": [["Zn", "8a", 0.125, 0.125, 0.125], ["Ga", "16d", 0.5, 0.5, 0.5], ["O", "32e", 0.2615, 0.2615, 0.2615]], "relaxed_in": "r²SCAN+rVV10", "starting_structure": "a calculated one from the Materials Project"}, "values": {"lowest_optical_vibration_at_Γ_in_cm⁻¹": 133, "highest_vibration_at_Γ_without_the_longitudinal_shift_in_cm⁻¹": 716}, "notes_on_the_results": {"notes": ["Optical vibrations at Γ in cm⁻¹, each with the element that has the largest share of its kinetic energy: 133 (×3, 93% Ga), 175 (×3, 54% Zn), 185 (×3, 94% Zn), 220 (×2, 99% Ga), 334 (×3, 100% O), 334 (×3, 72% Ga), 370 (×2, 100% O), 399 (×3, 67% O), 407 (99% Ga), 426 (×3, 93% O), 470 (×3, 95% O), 555 (×2, 99% O), 566 (×3, 91% O), 610 (×3, 99% O), 702 (99% O), 716 (100% O). In a polar crystal these are the transverse frequencies.", "Each element's frequency in cm⁻¹, if one of its atoms moved in every primitive cell, all in step, with the other atoms held, as a root mean square over sites and directions: Zn 212, Ga 267 and O 488. The root mean square of all the frequencies at Γ, with the three acoustic ones as zero, is 403 cm⁻¹."]}, "run_times": {"this_calculation": ["Our DFT code, r²SCAN+rVV10 finite-difference Γ-point phonons with their ground state (14 atoms, 4×4×4 k-mesh): 49 s on 16 vCPUs (Intel Xeon)."]}}